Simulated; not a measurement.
{"stack_from_the_bottom_up": "Ru(0001) | 15 atomic planes of Ta-terminated rock-salt TaN(111) | Ru(0001)", "subject": "The electrical resistance and the adhesion of a thin crystalline layer between two conductors, as at the floor of a via in a chip's wiring.", "series": ["Conductors on both sides of 15 atomic planes of Ta-terminated rock-salt TaN(111) (what changes is the conductor, and with it the match of the lattices)", "Films of Ta-terminated rock-salt TaN(111) between two crystals of Ru(0001) (what changes is the film's thickness)"], "method": {"structure": "Plane-wave PAW r²SCAN in our DFT code, at 0 K, with a smooth cutoff centred on 510 eV and no spin–orbit coupling. The slab has 85 atoms and 25 Å², with vacuum beyond it and a dipole correction. Its crystals share one plane lattice, at which each bulk was relaxed along the normal. Each lead's outer planes keep that bulk's spacing, and the upper ones move as one block. The rest was relaxed with 28 k-points in the plane and 0.2 eV of Gaussian smearing, without spin.", "search": "The learned potentials PET-MAD-XS and PET-MAD proposed forms, in 765 relaxations and short anneals. Those varied each crystal's translation and twin, and the number of each lead's atoms at its face (by whole formula units), which come from or go to its bulk. The first, independent searches ended 0.00 and 0.05 J/m² over PET-MAD's lowest, and others went on from their forms, so a lower one may well exist. r²SCAN relaxed 3 forms, and the lowest that kept both leads' crystals whole is given. The faces, their terminations and orientation, and the repeat were chosen, and not searched. The interfaces were kept sharp, so mixing and reaction weren't tried. A separate search, which let N move, follows the structure.", "resistance": "Landauer transmission at zero bias between two semi-infinite perfect crystals, from plane-wave PAW DFT in our DFT code, in r²SCAN, PBEsol and LAK (the meta-GGA of Lebeda, Aschebrock and Kümmel), all on one structure. The junction's potential comes from a slab of 129 atoms, with about 15 Å or more of each crystal, k-points that span 38 Å or more, a Gaussian smearing of 0.1 eV and no search for lower electronic states. Each crystal's potential comes from a bulk run of its own. The plane waves fade out smoothly around 510 eV in r²SCAN, 480 eV in PBEsol and 570 eV in LAK. The conductance per area, G, is averaged over the electrons' energies at 300 K, with the atoms at rest, and is summed over 202 inequivalent k-points in r²SCAN, on a fixed mesh of 20×20. With G₁ and G₂ the perfect crystals' ballistic conductances, the specific resistance is 1/G − (1/G₁ + 1/G₂)/2, a formula that takes the arriving electrons' directions to be randomised. 1 fΩ m² is 10⁻¹⁵ Ω m².", "adhesion": "The work of adhesion parts two materials. A bare lead is left with a perfect, pure face, for which any atoms come from or go to its bulk, and a film stays on its other side. The stack has the same layers from both ends, so only its upper side was parted. Each half keeps the stack's plane lattice, and was shaken and relaxed by r²SCAN, with no search for reconstructions. The energies are single points with 66 k-points and 0.15 eV of smearing, extrapolated to none, each with a search for lower electronic states, which tries other magnetic orders in r²SCAN only. PBEsol and RPBE use r²SCAN's structures, scaled evenly to their own mean volume of the two leads."}, "checks_and_errors": {"resistance": "This method missed its lab check. On sharp joins of 27 pairs of elemental metals, the main method differed from the resistances measured in cold, mostly sputtered multilayers by a factor of 1.8 on average, with 16 too high, and several off by over threefold. A magnet counted by a quarter of the sum of its two spins' resistances. Without the 4 pairs that mix most in those samples the mean factor was 1.6. Where two pairs' measurements differ by over 75%, it ordered them rightly 83% of the time. Through a layer of h-BN it was many orders of magnitude under the one measurement, whose transferred sheet may not have been in clean contact. We found no usable measurement for a conducting liner, a residue or a compound's join. As a second code, SIESTA with TBtrans repeated 88 of our smaller junctions in PBEsol, on the same structures and by the same formula. Of those, 53 had a liner or residue, and 81 were drawn at random. It gave no result on 2 more. It hadn't finished 2 more. Our DFT code's whole resistance differed from SIESTA's by a median 1.9%, and by at most 17%.", "adhesion": "Works of adhesion missed our lab check, on 12 similar pairs, nearly all with Cu. Clean cells at 0 K differed from the measurements, most of which were made hot, by 99% of their size on average (10 too high).", "our_tests_of_these_stacks": "In 12 stacks, longer leads with refined k-points moved the resistance by under 4%, but by 9% through graphene. In eight, denser k-points moved the work by under 1%. Relaxing 4 Å more of each lead moved the work by up to 3%, and the resistance by up to 4% in six joins and by 5, 9 and 21% through three crystalline films. In 11 such stacks drawn at random, a search of twice the effort from another seed found a form over 0.01 J/m² lower once, by 0.08 J/m². The match matters more: Mo(001) | TiN(001) | Mo(001) had about three times the resistance and twice the adhesion with Mo[100] along TiN[110], atom for atom, as with their cube axes aligned, at 8:9 cells.", "limits": "The film has no vacancies or grain boundaries, and its atoms are at rest, so it lacks a real film's own resistivity, and its resistance needn't rise with its thickness. A real liner is often amorphous, off its formula or oxidised. A small repeat has no widely spaced misfit dislocations, and fixes the crystals' orientation and strain. The given work keeps TaN's Ta face ideal, both in the stack and bare, though the bare face is only a local minimum. "}, "layers_in_r²SCAN": {"lower Ru": {"crystal": "hcp", "surface_cells": 4, "principal_strains_in_the_plane_percent": [-0.1, -0.1], "strain_along_the_normal_percent": 0.1}, "TaN": {"crystal": "rock salt", "surface_cells": 3, "principal_strains_in_the_plane_percent": [0.3, 0.3], "height_from_its_lowest_atom_to_its_highest_A": 17.8, "mean_and_largest_distance_of_an_atom_from_its_crystal's_site_A": [0.22, 0.38], "least_angle_between_its_closest_rows_of_metal_atoms_and_those_of_the_crystal_below_deg": 30}, "upper Ru": {"crystal": "hcp", "surface_cells": 4, "principal_strains_in_the_plane_percent": [-0.1, -0.1], "strain_along_the_normal_percent": 0.1, "least_angle_between_its_closest_rows_of_metal_atoms_and_those_of_the_crystal_below_deg": 30}, "atoms_added_to_the_lower_and_the_upper_lead's_perfect_face": [0, 0]}, "resistance": {"by_method": {"r²SCAN": {"specific_resistance_fOhm_m2": 2.16, "conductance_per_fOhm_m2": 0.3621, "perfect_crystal's_ballistic_conductance_per_fOhm_m2": 1.66, "percent_of_channels_reflected": 78.2, "change_in_the_resistance_on_every_other_k_point_percent": -0.3}, "PBEsol": {"specific_resistance_fOhm_m2": 2.0, "conductance_per_fOhm_m2": 0.3839, "perfect_crystal's_ballistic_conductance_per_fOhm_m2": 1.66, "percent_of_channels_reflected": 76.8, "change_in_the_resistance_on_every_other_k_point_percent": 0.4}, "LAK": {"specific_resistance_fOhm_m2": 2.26, "conductance_per_fOhm_m2": 0.3495, "perfect_crystal's_ballistic_conductance_per_fOhm_m2": 1.67, "percent_of_channels_reflected": 79.1, "change_in_the_resistance_on_every_other_k_point_percent": -0.9}}, "range_across_methods_as_percent_of_their_mean": 12.2, "what_it_adds_to_a_via_of_10_by_10_nm_in_r²SCAN_ohm": 21.6}, "adhesion": {"TaN | upper Ru": {"work_of_adhesion_J_m2": {"r²SCAN": 5.84, "PBEsol": 6.05, "RPBE": 5.06}, "work_functions_of_the_parted_faces_in_r²SCAN_eV": {"lower half": 4.98, "upper half": 4.96}}}, "with_copper_for_comparison": {"Cu(111) | 15 atomic planes of Ta-terminated rock-salt TaN(111) | Cu(111)": {"specific_resistance_fOhm_m2": {"r²SCAN": 3.94, "PBEsol": 3.67, "LAK": 4.08}, "work_of_adhesion_J_m2": {"r²SCAN": 4.04, "PBEsol": 4.31, "RPBE": 3.33}, "notes": ["These values are for the TaN's ideal Ta face. The lowest form that we found with N moved out from beneath such a face (2 N at the lower face and 2 N at the upper face, where each plane has 9 sites) is 0.49 J/m² lower in r²SCAN (6% of the two interfaces' summed works). Its resistance in fΩ m² is 5.26 in r²SCAN, 4.79 in PBEsol and 5.41 in LAK. Parting that form where it has such N takes 2.99 and 3.05 J/m² in r²SCAN, counted to bare TaN that keeps the moved N, and not to the ideal bare face, which mostly lies higher. That form also has another number of atoms at a conductor's face."]}}, "bonds_and_charges_in_r²SCAN": {"lower Ru | TaN": {"spacing_of_the_two_first_layers_A": 2.21, "their_ranges_of_heights_A": [0.02, 0.02], "pairs_of_the_two_materials": {"Ru-N": {"shortest_A": 3.63}, "Ru-Ta": {"shortest_A": 2.45, "within_3.48_A": {"per_nm2": 47.5, "mean_A": 2.91}}}, "atoms_at_the_interface": {"lower Ru": {"Ru": {"atoms": 4, "mean_bader_charge_e": -0.37}}, "TaN": {"Ta": {"atoms": 3, "mean_bader_charge_e": 1.4}}}}, "TaN | upper Ru": {"spacing_of_the_two_first_layers_A": 2.21, "their_ranges_of_heights_A": [0.03, 0.02], "pairs_of_the_two_materials": {"N-Ru": {"shortest_A": 3.62}, "Ta-Ru": {"shortest_A": 2.45, "within_3.48_A": {"per_nm2": 47.5, "mean_A": 2.91}}}, "atoms_at_the_interface": {"TaN": {"Ta": {"atoms": 3, "mean_bader_charge_e": 1.4}}, "upper Ru": {"Ru": {"atoms": 4, "mean_bader_charge_e": -0.37}}}}, "the leads' deeper relaxed planes": {"lower Ru": {"Ru": {"atoms": 8, "mean_bader_charge_e": 0.0}}, "upper Ru": {"Ru": {"atoms": 8, "mean_bader_charge_e": 0.0}}}, "net_bader_charge_e_per_nm2": {"lower Ru": -5.9, "TaN": 11.7, "upper Ru": -5.8}}, "notes": ["These values are for the TaN's ideal Ta face. The lowest form that we found with N moved out from beneath such a face (1 N at the upper face, where each plane has 3 sites) is 0.25 J/m² higher in r²SCAN (4% of that interface's work). So small a repeat can't show whether a smaller share would gain."], "structure": {"about": "The relaxed slab. Its first 8 atoms and its next 8 are perfect crystal, which the lower and the upper lead continue.", "cell_A": [[5.4007, 0.0, 0.0], [-2.7003, 4.6771, 0.0], [0.0, 0.0, 53.0]], "atoms_A": [["Ru", 0.0, 0.0, 8.633], ["Ru", -1.35, 2.339, 8.633], ["Ru", 2.7, 0.0, 8.633], ["Ru", 1.35, 2.339, 8.633], ["Ru", -1.35, 3.898, 6.5], ["Ru", 0.0, 1.559, 6.5], ["Ru", 1.35, 3.898, 6.5], ["Ru", 2.7, 1.559, 6.5], ["Ru", 1.024, 3.612, 43.655], ["Ru", 2.374, 1.274, 43.655], ["Ru", -1.676, 3.612, 43.655], ["Ru", -0.326, 1.274, 43.655], ["Ru", 2.374, 2.833, 45.788], ["Ru", 3.724, 0.494, 45.788], ["Ru", -0.326, 2.833, 45.788], ["Ru", 1.024, 0.494, 45.788], ["Ru", -1.272, 3.811, 15.042], ["Ru", 0.006, 1.566, 15.056], ["Ru", 1.388, 4.006, 15.033], ["Ru", 2.576, 1.53, 15.049], ["Ru", 0.036, 0.002, 12.877], ["Ru", 4.033, 2.311, 12.873], ["Ru", 2.703, 0.001, 12.888], ["Ru", 1.337, 2.372, 12.875], ["Ru", -1.344, 3.893, 10.756], ["Ru", 0.001, 1.561, 10.769], ["Ru", 1.356, 3.907, 10.754], ["Ru", 2.692, 1.561, 10.759], ["Ta", 0.893, 3.077, 17.264], ["Ta", 3.665, 1.617, 17.243], ["Ta", 0.879, 0.067, 17.259], ["N", -0.075, 1.516, 18.695], ["N", 2.737, 0.032, 18.352], ["N", 2.707, 3.161, 18.568], ["Ta", -0.818, 3.252, 19.784], ["Ta", 1.829, 1.49, 19.71], ["Ta", 1.622, 4.636, 19.88], ["N", 3.559, 1.726, 21.018], ["N", -1.853, 4.65, 21.045], ["N", 0.856, 2.881, 21.149], ["Ta", 2.603, 3.157, 22.438], ["Ta", -0.165, 1.323, 22.375], ["Ta", 0.068, 4.659, 22.233], ["N", 1.659, 1.46, 23.609], ["N", 1.522, 4.547, 23.803], ["N", -0.871, 3.088, 23.43], ["Ta", 0.595, 2.976, 25.011], ["Ta", 3.48, 1.638, 24.832], ["Ta", -1.971, 4.46, 24.786], ["N", -0.202, 1.241, 26.212], ["N", 2.472, 0.065, 26.025], ["N", 2.494, 2.937, 26.21], ["Ta", -0.975, 3.005, 27.333], ["Ta", 1.591, 1.339, 27.562], ["Ta", 1.445, 4.381, 27.383], ["N", 3.549, 1.413, 28.55], ["N", -2.151, 4.391, 28.704], ["N", 0.597, 2.865, 28.817], ["Ta", 2.438, 2.705, 29.924], ["Ta", -0.329, 1.314, 30.097], ["Ta", -0.261, 4.585, 29.841], ["N", 1.544, 1.231, 31.3], ["N", 1.482, 4.256, 31.213], ["N", -1.238, 3.069, 31.141], ["Ta", 0.468, 2.724, 32.439], ["Ta", 3.446, 1.316, 32.404], ["Ta", -2.142, 4.445, 32.603], ["N", -0.319, 1.276, 33.905], ["N", -0.244, 4.419, 33.706], ["N", 2.342, 2.779, 33.61], ["Ta", -1.255, 2.849, 35.017], ["Ta", 1.545, 1.298, 35.036], ["Ta", 1.524, 4.329, 35.042], ["Ru", 2.386, 2.836, 37.233], ["Ru", 3.684, 0.603, 37.254], ["Ru", -0.204, 2.807, 37.251], ["Ru", 0.938, 0.397, 37.231], ["Ru", 1.043, 3.642, 39.405], ["Ru", 2.342, 1.272, 39.419], ["Ru", -1.65, 3.584, 39.413], ["Ru", -0.322, 1.275, 39.4], ["Ru", 2.375, 2.836, 41.518], ["Ru", 3.723, 0.503, 41.533], ["Ru", -0.315, 2.834, 41.533], ["Ru", 1.021, 0.488, 41.529]]}, "forms_with_N_moved_into_an_interface": {"method": "A separate search moved N from the plane just beneath either Ta face into the interface, and left vacancies. An N counts as moved if it ends beyond the outer Ta plane's mean height. In 270 relaxations, the learned potentials PET-MAD-XS and PET-MAD varied how many moved, their places and the crystals' translation. r²SCAN relaxed their lowest form for 2 counts of moved N. The share between the two faces is the potentials' choice, and an energy covers both. N wasn't taken from deeper planes or dissolved in a neighbour, so a lower form may well exist, and no barrier was calculated. The single points, transmissions and partings are made as for the given form, and the last two only where this one is lower.", "r²SCAN_energy_over_the_lowest_ideal_form_on_the_relaxations'_k_points_J_m2": {"0 N at the lower face and 1 at the upper": 0.25, "1 N at the lower face and 1 at the upper": 0.53}, "the_lowest": {"form": "At TaN | upper Ru, 1 N, for a plane's 3, lies 1.1 Å beyond the mean height of the TaN's outer Ta plane, and 2.1 Å from the nearest atom (Ru) of the other material.", "single_point_energy_over_the_given_form_J_m2": {"r²SCAN": 0.25, "PBEsol": 0.3, "RPBE": 0.26}}}, "run_times": ["r²SCAN relaxation of a bulk crystal, in our DFT code, 2 runs (2 atoms): 6 to 8 s each on 8 vCPUs (AMD EPYC).", "r²SCAN relaxation of the bulk crystals on their common plane lattice, in our DFT code (2 atoms): 24 s on 8 vCPUs (AMD EPYC).", "search for the stack's forms with the learned potentials PET-MAD-XS and PET-MAD, 4 runs (85 atoms): 570 to 722 s each on 16 vCPUs (AMD EPYC).", "r²SCAN relaxation of the stack, in our DFT code, 3 runs (85 atoms): 30 to 56 s each on one H200.", "r²SCAN single point, in our DFT code, 2 runs (65 to 85 atoms): 69 to 83 s each on one H200.", "r²SCAN relaxation of one of the parted halves, in our DFT code (65 atoms): 25 s on one H200.", "PBEsol relaxation of a bulk crystal, in our DFT code (2 atoms): 10 s on 8 vCPUs (AMD EPYC).", "PBEsol single point, in our DFT code, 2 runs (65 to 85 atoms): 33 to 47 s each on one H200.", "RPBE relaxation of a bulk crystal, in our DFT code (2 atoms): 10 s on 8 vCPUs (AMD EPYC).", "RPBE single point, in our DFT code, 2 runs (65 to 85 atoms): 31 to 40 s each on one H200.", "r²SCAN relaxation of one of the parted halves, in our DFT code (20 atoms): 46 s on 16 vCPUs (AMD EPYC).", "r²SCAN single point, in our DFT code (20 atoms): 342 s on 16 vCPUs (AMD EPYC).", "PBEsol single point, in our DFT code (20 atoms): 123 s on 16 vCPUs (AMD EPYC).", "RPBE single point, in our DFT code (20 atoms): 139 s on 16 vCPUs (AMD EPYC).", "r²SCAN transmission in our DFT code (129 atoms): 67 s on one H200.", "PBEsol transmission in our DFT code (129 atoms): 57 s on one H200.", "LAK transmission in our DFT code (129 atoms): 82 s on one H200.", "search for forms with N moved into an interface with the learned potentials PET-MAD-XS and PET-MAD (85 atoms): 314 s on 16 vCPUs (AMD EPYC).", "r²SCAN relaxation of the stack, in our DFT code, 2 runs (85 atoms): 41 to 53 s each on one H100.", "r²SCAN single point, in our DFT code, in which at least one calculation stopped for want of memory: 856 s on 16 vCPUs (Intel Xeon).", "r²SCAN single point, in our DFT code (85 atoms): 100 s on one H100.", "PBEsol single point, in our DFT code, in which at least one calculation stopped for want of memory: 296 s on 16 vCPUs (AMD EPYC).", "PBEsol single point, in our DFT code (85 atoms): 45 s on one H100.", "RPBE single point, in our DFT code, in which at least one calculation stopped for want of memory: 238 s on 16 vCPUs (AMD EPYC).", "RPBE single point, in our DFT code (85 atoms): 50 s on one H100."]}